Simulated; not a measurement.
{"reaction": "GaH2(NHMe) → GaH + MeNH2", "what": "Reductive elimination of H–NHMe from dihydrido(methylamido)gallium, in the gas", "ligands": {"NHMe": "methylamido"}, "about": "Each species is calculated as one uncharged molecule in vacuum, in its lowest form found, whatever its form in a real solid, liquid or vapour. Molecules are chosen to fill series, and some have never been made.", "series": ["Reductive elimination of H–NHMe from MH2(NHMe), in the gas", "Reductive elimination of H–X from GaH2X, in the gas"], "method": {"program": "The DFT code, in Gaussian basis sets, with all electrons and scalar relativity (X2C).", "structures": "Shapes, conformers and spins were searched with the learned potential OrbMol-v2. The lowest few of each spin were then relaxed in PBE0-D3(BJ), which also gave the harmonic vibrations. That used x2c-TZVPPall on C and H, and the energies' basis on other atoms.", "energies": "Single points on those structures, each with a search for lower electronic states, in x2c-TZVPPall (quadruple zeta from K on) with added diffuse functions, and with no counterpoise correction. Open shells are unrestricted, and so is a singlet where that lowers it. Each species has the spin that is lowest in ωB97M-V, which is the main method. ωB97M(2) is a double hybrid.", "CCSD(T)": "On restricted Hartree–Fock orbitals, in x2c-TZVPPall, plus MP2's change on going to x2c-QZVPPall with added diffuse functions. Hf to Hg instead have cc-pwCVTZ-PP and cc-pwCVQZ-PP, with core potentials. The valence is correlated, with any shells just under it, and the rest is frozen. It isn't extrapolated to a complete basis.", "thermal_terms": "An ideal gas at 1 bar, of rigid rotors with PBE0-D3(BJ)'s unscaled harmonic vibrations. The entropy of modes under about 100 cm⁻¹ is damped by Grimme's formula. Only one conformer counts, so entropies and free energies of floppy molecules are rough. All the methods share these terms, and the spin–orbit shift.", "charges_and_bond_orders": "Intrinsic charges and spin populations come from the DFT code's own form of intrinsic atomic orbitals, and bond orders are Wiberg–Mayer indices in similar orbitals.", "spin_orbit_coupling": "Only degenerate radicals' first-order lowering is counted, from their PBE0 orbitals, or for a free atom from the DFT code's built-in PBE atom."}, "check_against_measurements": "This reaction counts as unchecked, as the check had too few cases like it. On 16 measured enthalpies of reductive elimination (of H2, CH4, SiH4 or a halogen, mostly from groups 13 and 14), ωB97M-V is off by a mean of 11 kJ/mol (3.7%), and passes the marks that were set beforehand.", "check_of_the_search": "Of 139 random reactions that were searched again, with 2.5 times the effort and other random starts, 0 of 263 species and 2 of 32 saddles came out over 4 kJ/mol lower. The largest fall in a barrier was 41 kJ/mol (13%). The reaction enthalpies moved by a mean of 0.1 kJ/mol (0.04%). That leaves out 1 whose repeat hadn't ended.", "products_less_reactants": {"enthalpy_at_298_K_kJ_per_mol": {"ωB97M-V": 110.0, "PBE0-D3(BJ)": 117.8, "r²SCAN-D4": 135.0, "ωB97M(2)": 120.8, "CCSD(T)": 114.6}, "agreement": "The 5 values agree on its sign. They span 25 kJ/mol, or 23% of ωB97M-V's.", "its_parts_kJ_per_mol": {"ωB97M-V electronic energy": 106.2, "spin–orbit shift": 0.0, "PBE0-D3(BJ) zero-point energy": 0.1, "heating to 298 K": 3.7}, "PBE0-D3(BJ)_entropy_at_298_K_J_per_mol_K": 137, "ωB97M-V_Gibbs_energy_at_1_bar_kJ_per_mol": {"298 K": 69, "500 K": 42, "700 K": 15}, "D3(BJ)_dispersion's_part_of_PBE0's_value_kJ_per_mol": 4.7}, "barrier": {"path": "One step, in the reactant's spin, in which a hydrogen moves from the centre to the ligand, which leaves. No other mechanism was searched, and one may be faster.", "search": "It's the lowest found in 16 tries with the learned potential OrbMol-v2, refined in PBE0-D3(BJ). It was followed downhill to both sides in PBE0-D3(BJ) too.", "check_against_measurements": "This reaction counts as unchecked, as the check had too few cases like it. A check on 9 measured activation energies (of β-hydride elimination from alkyls of B, Al and Ga, and of the decay of SiH4, Si2H6 and GeH4) missed its marks, as only 5 gave a saddle in PBE0. With ωB97M-V added for such saddles, 9 of the same cases give one, and ωB97M-V is off by a mean of 10 kJ/mol (6.3%), and most on Si2H6, whose saddle lies under its products. Its changes between like molecules are 83% off, and too few are clear for a verdict.", "from_the_separate_reactants_to_the_saddle_without_tunnelling": {"enthalpy_at_298_K_kJ_per_mol": {"ωB97M-V": 260.9, "PBE0-D3(BJ)": 246.5, "r²SCAN-D4": 238.3, "ωB97M(2)": 264.1, "CCSD(T)": 251.6}, "agreement": "The 5 values agree on its sign. They span 26 kJ/mol, or 10% of ωB97M-V's.", "its_parts_kJ_per_mol": {"ωB97M-V electronic energy": 268.4, "spin–orbit shift": 0.0, "PBE0-D3(BJ) zero-point energy": -6.8, "heating to 298 K": -0.7}, "PBE0-D3(BJ)_entropy_at_298_K_J_per_mol_K": 3, "ωB97M-V_Gibbs_energy_at_1_bar_kJ_per_mol": {"298 K": 260, "500 K": 260, "700 K": 260}, "D3(BJ)_dispersion's_part_of_PBE0's_value_kJ_per_mol": -0.3}, "saddle_in_PBE0-D3(BJ)": {"imaginary_wavenumber_cm⁻¹": 1428, "breaking": [{"bond": "Ga–H", "length_Å": 1.626, "order": 0.67}, {"bond": "Ga–N", "length_Å": 2.006, "order": 0.91}], "forming": [{"bond": "N–H", "length_Å": 1.529, "order": 0.28}], "moving_hydrogen's_intrinsic_charge_e": 0.09, "centre's_intrinsic_charge_e": 0.29, "atoms_Å": "Ga 0.000 0.000 0.000; H -1.391 0.459 0.591; H 1.288 -0.878 0.463; C 2.775 0.711 1.047; N 1.416 0.339 1.380; H 2.951 0.490 -0.013; H 3.520 0.168 1.637; H 2.948 1.783 1.186; H 1.249 0.390 2.381"}}, "rates": {"method": "Transition-state theory for this one path, with no tunnelling or recrossing. It's capped where the step or its reverse would outrun the collisions of hard spheres 5 Å across. It's the forward rate alone, in the high-pressure limit, so a small molecule at a reactor's pressure can be far slower, and a surface far faster. The rates aren't checked against measurements, and an error of 10 kJ/mol changes one 8-fold at 300 °C. The methods share their entropies, whose error can be tenfold too, and isn't in the spread.", "200 °C": {"log10_of_the_rate_per_s": {"ωB97M-V": -15.7, "PBE0-D3(BJ)": -14.1, "r²SCAN-D4": -13.2, "ωB97M(2)": -16.0, "CCSD(T)": -14.7}, "spread_across_methods_in_powers_of_ten": 2.8, "in_ωB97M-V": {"set_by": "the saddle", "ΔH_kJ_per_mol": 260, "log10_of_the_prefactor_of_exp(−ΔH/RT)_per_s": 13.0}}, "300 °C": {"log10_of_the_rate_per_s": {"ωB97M-V": -10.6, "PBE0-D3(BJ)": -9.3, "r²SCAN-D4": -8.5, "ωB97M(2)": -10.9, "CCSD(T)": -9.7}, "spread_across_methods_in_powers_of_ten": 2.4, "in_ωB97M-V": {"set_by": "the saddle", "ΔH_kJ_per_mol": 259, "log10_of_the_prefactor_of_exp(−ΔH/RT)_per_s": 13.0}}, "400 °C": {"log10_of_the_rate_per_s": {"ωB97M-V": -7.0, "PBE0-D3(BJ)": -5.9, "r²SCAN-D4": -5.3, "ωB97M(2)": -7.3, "CCSD(T)": -6.3}, "spread_across_methods_in_powers_of_ten": 2.0, "in_ωB97M-V": {"set_by": "the saddle", "ΔH_kJ_per_mol": 259, "log10_of_the_prefactor_of_exp(−ΔH/RT)_per_s": 13.1}}}, "species": [{"species": "GaH2(NHMe)", "name": "dihydrido(methylamido)gallium", "formula": "CH6GaN", "spin": "singlet", "starts_relaxed": {"by the learned potential": 24, "by DFT, until clearly higher": 1}, "in_PBE0-D3(BJ)": {"bonds_to_the_centre": [{"ligand": "H", "count": 2, "distances_Å": {"Ga–H": 1.545}, "bond_order": 0.94, "relaxed_force_constant_N_per_m": 234, "ligand's_intrinsic_charge_e": -0.15}, {"ligand": "NHMe", "count": 1, "distances_Å": {"Ga–N": 1.805}, "bond_order": 1.11, "relaxed_force_constant_N_per_m": 383, "ligand's_intrinsic_charge_e": -0.28}], "angles_degrees": {"H–Ga–H": [128], "H–Ga–N": [116, 117]}, "centre's_charge_e": {"intrinsic": 0.6, "Bader": 1.3}, "dipole_moment_D": 0.89, "highest_filled_level_eV": -6.75, "orbital_gap_eV": 5.92, "zero_point_energy_kJ_per_mol": 177.9, "entropy_at_298_K_J_per_mol_K": 303, "strongest_harmonic_infrared_bands_[cm⁻¹,km/mol]": [[530, 120], [650, 91], [734, 88], [2012, 290], [3005, 96]], "atoms_Å": "Ga 0.000 0.000 0.000; H -1.429 -0.155 0.566; H 0.478 -0.280 -1.444; C 2.669 0.791 0.870; N 1.270 0.568 1.149; H 2.877 0.561 -0.177; H 3.322 0.154 1.478; H 2.968 1.831 1.041; H 1.020 0.766 2.105"}}, {"species": "GaH", "name": "gallium monohydride", "formula": "HGa", "spin": "singlet", "spins_tried": ["singlet", "triplet"], "starts_relaxed": {"by the learned potential": 14, "by DFT, until clearly higher": 2}, "in_PBE0-D3(BJ)": {"bonds_to_the_centre": [{"ligand": "H", "count": 1, "distances_Å": {"Ga–H": 1.674}, "bond_order": 0.96, "relaxed_force_constant_N_per_m": 145, "ligand's_intrinsic_charge_e": -0.2}], "centre's_charge_e": {"intrinsic": 0.2, "Bader": 0.51}, "dipole_moment_D": 0.47, "highest_filled_level_eV": -5.97, "orbital_gap_eV": 4.27, "zero_point_energy_kJ_per_mol": 9.4, "entropy_at_298_K_J_per_mol_K": 200, "strongest_harmonic_infrared_bands_[cm⁻¹,km/mol]": [[1572, 852]], "atoms_Å": "Ga 0.000 0.000 0.000; H -1.279 0.527 0.943"}}, {"species": "MeNH2", "name": "methylamine", "formula": "CH5N", "smiles": "CN", "spin": "singlet"}], "run_times": ["search over shapes, conformers and spins, with the learned potential OrbMol-v2, 3 runs (2 to 9 atoms): 12 to 52 s each on 4 vCPUs (AMD EPYC, Intel Xeon).", "PBE0-D3(BJ) relaxations and vibrations, in the DFT code, 3 runs (2 to 9 atoms): 18 to 71 s each on 4 vCPUs (AMD EPYC).", "single points in four functionals, with PBE0's charges and bond orders, in the DFT code, 4 runs (2 to 9 atoms): 11 to 108 s each on 4 vCPUs (AMD EPYC).", "CCSD(T) in a triple-zeta basis, and MP2 in a quadruple-zeta one, in the DFT code, 2 runs (9 atoms): 23 to 26 s each on 8 vCPUs (AMD EPYC).", "CCSD(T) in a triple-zeta basis, and MP2 in a quadruple-zeta one, in the DFT code, 2 runs (2 to 7 atoms): 5 s each on 4 vCPUs (AMD EPYC).", "search for the saddle point, with the learned potential OrbMol-v2 (9 atoms): 88 s on 4 vCPUs (AMD EPYC).", "PBE0-D3(BJ) saddle search and vibrations, in the DFT code (9 atoms): 173 s on 4 vCPUs (AMD EPYC)."]}